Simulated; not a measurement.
{"formula": "LaIr2In7", "space_group": "I4/mmm", "property": "plasma frequency and Fermi velocity", "method": {"name": "r²SCAN", "program": "The DFT code and BoltzTraP2 26.3.1", "known_error": "In our tests on 28 metals, its plasma frequencies missed the measured ones by 13% in the median and were mostly too high, most of all in the magnets Fe and FeSn, at 1.7 and 2.6 times the measured."}, "notes": ["BoltzTraP2 interpolated the bands from 572 irreducible k-points. The sums over the Fermi surface are at 300 K, without spin–orbit coupling. The plasma frequency is Drude's, unscreened. All electrons are taken to have one mean free path λ, which isn't calculated. Correlations that make electrons heavier are left out."], "structure": {"cell": {"a": 4.626, "c": 21.972}, "sites": [["La", "2a", 0, 0, 0], ["Ir", "4e", 0, 0, 0.1749], ["In", "2b", 0, 0, 0.5], ["In", "4d", 0, 0.5, 0.25], ["In", "8g", 0, 0.5, 0.1112]], "relaxed_in": "r²SCAN", "starting_structure": "a calculated one, made by putting other elements into a structure from the Materials Project or the Crystallography Open Database and relaxing it with the learned potential PET-OMat"}, "values": {"plasma_frequency_eV": 4.56, "rms_fermi_velocity_1e5_m_per_s": 6.0, "resistivity_times_mean_free_path_1e-16_ohm_m2": 15.4, "lowest_plasma_frequency_eV": 3.83, "highest_plasma_frequency_eV": 4.89, "resistivity_times_mean_free_path_along_best_axis_1e-16_ohm_m2": 13.6, "resistivity_times_mean_free_path_along_worst_axis_1e-16_ohm_m2": 21.0}, "ground_state": {"method": "r²SCAN", "program": "dft", "energy_above_hull_meV_per_atom": 30, "magnetic_order": "none"}, "notes_on_the_results": {"notes": ["The plasma frequency is 4.89 eV in the ab plane and 3.83 along c, with a root mean square of 4.56. On their own k-mesh, these sums have 0.52 states per eV and atom at the Fermi level.", "The resistivity times λ is 13.6 × 10⁻¹⁶ Ω m² in the ab plane and 21.0 along c, with a harmonic mean of 15.4."]}, "run_times": {"this_property": ["r²SCAN single point with band energies (10 atoms, 243 k-points, bands at 46 k-points): 19 s on 4 vCPUs (AMD EPYC).", "r²SCAN single point with band energies, 6 runs (10 atoms, 243 k-points): from 10 s (bands at 108 k-points) to 26 s (bands at 572 k-points) on 16 vCPUs (AMD EPYC), summing to 1.7 min.", "BoltzTraP2, band interpolation and Boltzmann transport, 4 runs (10 atoms, 7 bands): from 5 s (46 irreducible k-points) to 6 s (572 irreducible k-points) on 4 vCPUs (AMD EPYC), summing to 23 s.", "Together these used 30 vCPU-minutes."]}}